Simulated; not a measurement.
{"formula": "CuHgInTe3", "space_group": "Cm", "property": "relaxed structure and formation energy", "method": {"name": "r²SCAN+rVV10", "program": "dft", "known_error": "On compounds with a large volume per atom in our tests, it missed measured formation enthalpies by 0.06 eV per atom and volumes by 1.7% on average. Its competing phases and elements may have used any of our builds. Put on one zero, their energies agreed within 0.13 meV per atom in nine of ten, but about one magnetic run in fifty ended in another state."}, "notes": ["A learned potential took the relaxation's first steps, and DFT finished it. No distortion of lower symmetry was looked for, except any that an order of spins or orbitals brings, so the crystal may be unstable against one.", "The values with spin–orbit coupling rest on a further run, with no atom moved. All the others leave it out.", "The hull is built from a list of measured and predicted phases of these elements, in the same method. Most of those were relaxed by a learned potential and then loosely by DFT, which in a few left the potential's cell as it was.", "In our tests the cohesive energies of 22 transition metals missed by 0.4 eV per atom on average, and a compound carries its elements' errors in proportion.", "A label such as Te1 counts that element's sites, in the structure's order.", "Our list of phases has no other structure of this formula, so none was compared.", "r²SCAN+rVV10 puts Cu's and Ag's filled d levels too high, so such a compound's gap is typically 0.6 to 1.1 eV too narrow, and can close."], "caution": "Some of these results are doubtful; see the notes after them.", "structure": {"cell": {"a": 14.804, "b": 4.451, "c": 6.318, "beta": 115.28}, "sites": [["Cu", "2a", 0, 0, 0], ["Hg", "2a", 0.3403, 0, 0.3237], ["In", "2a", 0.6626, 0, 0.6389], ["Te", "2a", 0.1544, 0, 0.9096], ["Te", "2a", 0.5006, 0, 0.2007], ["Te", "2a", 0.845, 0, 0.605]], "relaxed_in": "r²SCAN+rVV10", "before_relaxation": {"source": "a calculated one, made by putting other elements into a structure from the Materials Project or the Crystallography Open Database and relaxing it with the learned potential PET-OMat", "space_group": "Cm", "cell": {"a": 15.039, "b": 4.529, "c": 6.429, "beta": 115.3}, "sites": [["Cu", "2a", 0, 0, 0], ["Hg", "2a", 0.3402, 0, 0.3244], ["In", "2a", 0.6622, 0, 0.6387], ["Te", "2a", 0.154, 0, 0.9083], ["Te", "2a", 0.5007, 0, 0.1995], ["Te", "2a", 0.845, 0, 0.6061]]}}, "values": {"formation_energy_eV_per_atom": -0.272, "energy_above_hull_meV_per_atom": 4, "cohesive_energy_eV_per_atom": 2.78, "band_gap_eV": 0.0, "states_at_fermi_level_per_eV_per_atom": 0.002, "unenhanced_sommerfeld_coefficient_mJ_per_K2_per_mol_of_atoms": 0.004, "density_g_per_cm3": 6.72, "volume_Å3_per_atom": 31.37, "magnetic_order": "none", "formation_energy_with_spin_orbit_eV_per_atom": -0.273, "band_gap_with_spin_orbit_eV": 0.0, "states_at_fermi_level_with_spin_orbit_per_eV_per_atom": 0.001, "dimensions_of_bonding": 3, "is_polar": true, "nearest_neighbours_Å": {"Cu–Te": 2.56, "In–Te": 2.78, "Hg–Te": 2.79}, "neighbours": {"Cu": "4 Te (2 at 2.56, 1 at 2.57 and 1 at 2.58 Å) [CuTe₄ tetrahedron, angles 107 to 121°]", "Hg": "4 Te (1 at 2.79, 2 at 2.83 and 1 at 2.88 Å) [HgTe₄ tetrahedron, angles 104 to 112°]", "In": "4 Te (1 at 2.78, 1 at 2.80 and 2 at 2.84 Å) [InTe₄ tetrahedron, angles 103 to 112°]", "Te1": "1 Cu at 2.58 Å, 2 In at 2.84 Å and 1 Hg at 2.88 Å", "Te2": "2 Cu at 2.56 Å, 1 In at 2.78 Å and 1 Hg at 2.79 Å", "Te3": "1 Cu at 2.57 Å, 1 In at 2.80 Å and 2 Hg at 2.83 Å"}, "lowest_mixture_of_other_formulas": [{"formula": "CuInTe2", "space_group": "I-42d", "share_of_atoms": 0.667, "formation_energy_eV_per_atom": -0.333, "structure_is_from": "the Materials Project"}, {"formula": "HgTe", "space_group": "F-43m", "share_of_atoms": 0.333, "formation_energy_eV_per_atom": -0.161, "structure_is_from": "the Materials Project"}], "energy_above_that_mixture_meV_per_atom": 4}, "notes_on_the_results": {"notes": ["The states at the Fermi level are averaged over about 0.1 eV. The mesh of k-points doesn't resolve so few, so they and the Sommerfeld coefficient are only rough.", "Through its 4 Te, Cu shares corners with 2 Cu (Cu–Te–Cu 121°), 5 Hg and 5 In. Through its 4 Te, Hg shares corners with 5 Cu, 2 Hg (Hg–Te–Hg 104°) and 5 In. Through its 4 Te, In shares corners with 5 Cu, 5 Hg and 2 In (In–Te–In 103°).", "The formation energy is relative to fcc Cu, solid Hg, fcc In and trigonal Te.", "No lower state came from starting with parallel spins.", "Any gap is under 0.05 eV, as the valence and conduction bands touch or nearly do. They are at most 0.04 eV apart.", "With spin–orbit coupling it has no gap, as the valence and conduction bands touch."]}, "run_times": {"relaxation_and_ground_state": ["The learned potential PET-MAD, first guess at the structure, which DFT may not use (6 atoms): 9 s on 4 vCPUs (AMD EPYC).", "r²SCAN+rVV10 single point, 5 runs (6 atoms): from 10 s (200 k-points, light settings) to 32 s (200 k-points, spin-polarised, light settings) on 4 vCPUs, summing to 1.9 min.", "r²SCAN+rVV10 relaxation (6 atoms, 192 k-points, 5 steps): 41 s on 4 vCPUs (Intel Xeon 6975P-C).", "r²SCAN+rVV10 single point with band energies, 3 runs (6 atoms, 243 k-points): from 13 s (bands at 15 k-points) to 62 s (bands at 338 k-points) on 4 vCPUs, summing to 90 s.", "r²SCAN+rVV10 single point with band energies (6 atoms, 243 k-points, bands at 1,074 k-points): 31 s on 16 vCPUs (AMD EPYC).", "r²SCAN+rVV10 single point with density of states (6 atoms, 135 k-points, 1,080-point k-mesh for the density of states): 83 s on 4 vCPUs (Intel Xeon 6975P-C).", "r²SCAN+rVV10+SOC single point with density of states (6 atoms, 135 k-points, 1,080-point k-mesh for the density of states): 2.1 min on 16 vCPUs (Intel Xeon).", "r²SCAN+rVV10+SOC single point with band energies, 2 runs (6 atoms, 135 k-points): 62 s (bands at 9 k-points) and 2.3 min (with a search for the band edges over many further k-points) on 4 vCPUs (Intel Xeon).", "Together these used 78 vCPU-minutes."]}}